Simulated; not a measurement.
{"material": "amorphous W₅₅P₂₄Si₂₁", "nominal_atomic_percent": {"P": 24.0, "Si": 21.0, "W": 55.0}, "how_its_cells_were_made": "The learned potential PET-MAD-S 1.6 cooled 6 melts of about 100 atoms (starting temperature 2600 to 2700 K) at 28 to 30 K/ps, with its pressure corrected to DFT's, to 45% of their starting temperature, and then to 300 K in a few ps. VASP, in r²SCAN at one k-point, without spin, then relaxed each glass's atoms and volume at 0 K. So fast a quench leaves more disorder than a real glass has, and the composition may really crystallise or unmix.", "cell": "Number 3 of 5. One cell's values scatter about the glass's.", "atoms_in_the_cell": {"P": 24, "Si": 21, "W": 55}, "structure": {"method": "A learned potential's quench, relaxed in r²SCAN by VASP.", "cubic_cell_side_angstrom": 11.415, "positions_angstrom": {"P": [[1.68, 9.52, 7.69], [0.17, 11.26, 1.92], [4.35, 6.01, 7.92], [3.21, 5.26, 5.1], [1.84, 11.37, 11.1], [1.05, 3.36, 1.38], [9.16, 2.04, 4.58], [6.59, 0.34, 0.87], [6.8, 7.82, 0.24], [2.34, 8.03, 0.81], [1.06, 6.68, 3.08], [3.9, 4.89, 2.69], [5.03, 9.76, 9.55], [3.65, 1.32, 1.64], [9.84, 4.9, 1.81], [8.47, 10.49, 3.73], [9.85, 1.29, 7.96], [6.21, 0.86, 3.86], [3.66, 4.21, 11.18], [6.67, 4.43, 2.18], [4.79, 9.39, 2.73], [0.34, 7.93, 10.04], [1.48, 4.71, 7.03], [9.88, 5.52, 10.15]], "Si": [[0.61, 3.36, 9.99], [7.51, 7.53, 4.13], [11.15, 8.65, 5.04], [10.85, 4.66, 4.75], [10.85, 10.63, 6.57], [6.8, 0.52, 8.57], [9.43, 8.77, 1.48], [4.74, 7.74, 4.28], [9.22, 2.56, 0.59], [9.34, 0.63, 10.35], [2.89, 2.48, 5.05], [7.2, 5.01, 6.14], [8.2, 7.94, 8.01], [4.17, 10.14, 6.04], [1.81, 9.95, 4.14], [1.02, 5.64, 10.37], [2.78, 8.08, 5.46], [7.17, 2.61, 10.16], [0.29, 2.28, 5.1], [3.08, 2.11, 7.29], [2.28, 1.66, 9.61]], "W": [[4.81, 2.18, 9.09], [4.36, 0.27, 10.96], [7.92, 4.67, 11.39], [9.12, 10.36, 8.42], [7.12, 9.55, 1.95], [10.82, 6.75, 0.68], [6.89, 2.81, 5.04], [4.69, 3.93, 6.49], [3.48, 6.66, 10.4], [5.64, 4.74, 9.58], [0.97, 6.41, 5.51], [7.47, 2.22, 2.36], [7.1, 2.9, 7.71], [8.86, 7.79, 10.43], [7.98, 6.64, 1.86], [10.88, 8.31, 7.71], [4.69, 8.84, 0.34], [8.56, 4.64, 3.92], [2.85, 4.09, 8.88], [0.39, 8.91, 2.28], [4.61, 2.67, 3.39], [9.12, 0.06, 1.48], [2.42, 9.3, 10.14], [5.35, 5.89, 0.75], [6.28, 7.37, 6.37], [8.24, 0.46, 6.25], [2.18, 5.6, 1.17], [9.36, 6.45, 6.2], [0.09, 1.54, 0.17], [5.72, 5.51, 4.09], [3.85, 0.09, 3.94], [9.43, 3.41, 6.57], [5.49, 2.75, 0.47], [10.73, 11.27, 4.2], [3.9, 8.39, 7.81], [0.56, 11.31, 8.78], [10.81, 5.29, 7.97], [3.64, 11.24, 8.2], [6.27, 10.0, 4.61], [8.75, 9.14, 5.74], [9.55, 3.09, 9.53], [6.01, 7.44, 9.4], [1.72, 6.92, 8.31], [0.5, 2.58, 7.63], [2.78, 10.31, 1.7], [6.45, 9.78, 7.44], [8.01, 5.42, 8.53], [1.74, 0.38, 5.94], [1.63, 1.48, 2.91], [10.46, 2.69, 2.71], [10.05, 7.02, 3.55], [10.67, 9.85, 10.87], [1.66, 4.09, 3.6], [7.37, 10.32, 10.47], [5.45, 1.01, 6.35]]}}, "density": {"method": "The volume that VASP's r²SCAN gave after the learned potential's quench.", "known_error": "Against 31 measured amorphous metals it was 3% high on average, and its root-mean-square error in a change was 9%.", "g_per_cm3": 12.8}, "resistivity": {"method": "Calculated by the Kubo–Greenwood formula, in r²SCAN without spin, by our plane-wave PAW DFT code, at 500 eV on a shifted 3×3×3 mesh. The formula's delta function is broadened to a half-width of 0.1 eV at 1/e of its height. The conductivity is averaged over the axes. The structure is VASP's relaxed one, with no thermal motion, so the temperature enters only by the Fermi function. Spin–orbit coupling, localisation beyond the cell, and a real sample's impurities, voids and surfaces are left out.", "known_error": "It narrowly missed our bar on 93 measured amorphous metals with under 40% of Mn, Fe and Co. It was about 10% low on average, and the root-mean-square error of the logarithm was 26% (32% among films), against 53% for one constant. By a split made afterwards, the 71 that are based on transition metals give 21% against 28%, with 83% of clearly different pairs in the right order, where our bar is 85%. All ten that measure over 300 µΩ cm came out at 0.4 to 0.7 of that. Only one of the 93 held nitrogen, and none was a boride or phosphide of an early transition metal.", "cautions": ["Some of these results are doubtful; see the notes after them."], "at_300_k_microohm_cm": 214.0, "at_other_broadenings_microohm_cm": {"0.05 eV": 233.0, "0.2 eV": 197.0, "0.4 eV": 182.0}, "notes_on_the_results": {"cautions": ["In this cell, the program found no broadening at which the conductivity is level at 300 K.", "The ten checked alloys that were calculated at over 200 µΩ cm came out at 0.5 to 1.4 of their measured values, and mostly too low."]}}, "density_of_states": {"method": "Our sums over the same levels, in r²SCAN without spin, by our plane-wave PAW DFT code, each broadened by exp(−x²/s²) with s = 0.15 eV, and counting both spins.", "known_error": "It wasn't checked against measurements. A measured Sommerfeld coefficient is larger than the bare one, by the electrons' coupling to vibrations and spins.", "at_the_fermi_level_per_ev_and_atom": 0.46}, "run_times": ["r²SCAN ground state and Kubo–Greenwood sums in our DFT code (100 atoms): 146 s on 16 vCPUs (AMD EPYC)."]}